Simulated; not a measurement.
{"formula": "Sc5Sn3P", "space_group": "P6_3/mcm", "property": "electric field gradients and quadrupole couplings", "method": {"name": "r²SCAN", "program": "dft", "known_error": "In our tests on 74 crystals, none a known magnet or with a U, 83 quadrupole couplings lay typically 10% from the measured ones, but small ones can be far off, and in four salts with nearly degenerate d orbitals Fe's Mössbauer splittings were mostly 1.6 to 3 times too large."}, "notes": ["The gradients are for atoms at rest. Vzz is the tensor's principal value of largest size. A coupling is the size of eQVzz/h, for the isotope's tabulated quadrupole moment Q (Stone, IAEA, INDC(NDS)-0833, 2021). A site's number counts its element's sites in the structure's order.", "Spin–orbit coupling is left out, which can move the gradients at and beside Sn. In our tests it moved some heavy elements' by next to nothing, and Bi's in Bi₂Se₃ by over half.", "The gradients are those of the magnetic state, whose order, uneven filling of the orbitals or slight distortion can give a site a gradient or an asymmetry that the structure's symmetry forbids. Where it makes a site's atoms differ, the largest is given. An NQR line leaves out the hyperfine field of that order, which would split it."], "caution": "Some of these results are doubtful; see the notes after them.", "values": {"sites": {"Sc1": {"Vzz_1e21_V_per_m2": -1.8, "asymmetry": 0.0, "Vzz_axis": "along c (towards a neighbouring Sc)", "isotope": "45Sc", "quadrupole_coupling_size_MHz": 9.59, "highest_NQR_line_MHz": 2.05}, "Sc2": {"Vzz_1e21_V_per_m2": -2.31, "asymmetry": 0.16, "Vzz_axis": "at right angles to c", "isotope": "45Sc", "quadrupole_coupling_size_MHz": 12.3, "highest_NQR_line_MHz": 2.62}, "Sn": {"Vzz_1e21_V_per_m2": 13.3, "asymmetry": 0.49}, "P": {"Vzz_1e21_V_per_m2": 1.28, "asymmetry": 0.0}}}, "structure": {"cell": {"a": 8.566, "c": 6.225}, "sites": [["Sc", "4d", "1/3", "2/3", 0], ["Sc", "6g", 0.24, 0, 0.25], ["Sn", "6g", 0.5995, 0, 0.25], ["P", "2b", 0, 0, 0]], "relaxed_in": "r²SCAN", "starting_structure": "a guess, made by putting other elements into another crystal's structure, and relaxing or resizing it with learned potentials"}, "ground_state": {"method": "r²SCAN", "program": "dft", "energy_above_hull_meV_per_atom": 0, "magnetic_order": "antiferromagnetic", "kind_of_order_is_decided_in_this_method": false}, "notes_on_the_results": {"notes": ["At Sn and P, a coarser mesh of k-points may change the gradient by up to a quarter, or by 0.04 × 10²¹ V/m² where it is small.", "The remaining notes are on the crystal's structure and ground state.", "The magnetic order is undecided, since the lowest states are too close to rank with confidence. Only some starts reach its moments, and DFT often gives such a metal moments that the real one lacks, so this one's may not be real."]}, "run_times": {"this_property": ["r²SCAN single point with electric field gradients, 2 runs (18 atoms, spin-polarised): 68 s (288 k-points) and 2.8 min (640 k-points) on 16 vCPUs (AMD EPYC)."]}}